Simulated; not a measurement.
{"material": "amorphous SiO₂/largely crystalline HfO₂ with an oxide layer of 50% Al and 50% In", "family": "dipole layers between amorphous silica and largely crystalline hafnia", "design": {"dopant": "Al", "codopant": "In", "share": 50}, "added_cations_1e14_per_cm2": {"Al": 3.63, "In": 3.63}, "method": "Learned potentials made this structure. NEP89 quenched the two films, and PET-MAD relaxed them, and then, with every mass set to 25 u, melted the middle of the stack at 5000 K, held it at 3200 K for 4.5 ps, cooled it to 1400 K in 9 ps and then to 100 K, and relaxed it. r²SCAN at 500 eV (PAW, Γ point, dipole correction) then relaxed it for up to 12 steps, towards 0.12 eV/Å. Atoms tagged 0 stayed where the potentials put them, and those tagged 2 moved as one body. The undoped stacks' and crystalline oxides' values were calculated beforehand in the DFT code, with the same PAW files. A threshold shift is the vacuum step of a blank, which is the same stack with a layer of HfO₂, less this stack's.", "check_against_measurements": "This method missed its check: for six elements, differences between mean shifts were 0.32 V off, where 0.25 was allowed and predicting no change gives 0.44. That supports a large change's direction, and not its size. The other quantities are unchecked. Measured with Al alone, in other stacks: +40 mV for each 10¹⁴/cm² (Suarez-Segovia et al., IEEE Electron Device Letters), and +0.12 V for 0.56 nm of its oxide (Zheng et al., IEEE Transactions on Electron Devices, 2022). No measured shift was compared for In.", "limits": "There is no silicon channel, gate metal or fixed charge, and the layer was put at the interface by hand. The potentials have no explicit long-range electrostatics. PET-MAD's energies favour large dipoles more than r²SCAN's do, so it probably exaggerates differences between layers. The slab's free faces can set its gap. The melt's height is fixed by an assumed volume for each oxide, which the added thickness mostly repeats.", "note": "This is one small glass. Its step scatters from glass to glass by 0.6 to 1.2 V, depending on the layer, so only the mean of many is a prediction. A state's shares are as the DFT code divides it among the atoms, and another division would give other shares.", "zero_of_the_shifts": "The blank only adds HfO₂ to HfO₂, which should shift nothing, yet its vacuum step lies 0.26 ± 0.05 V from that of the stack with no layer, for an unknown cause. So the zero of these shifts is unsure by about that much, and those from the blank were mostly more negative than the measured ones.", "threshold_shift_of_all_cells_V": {"mean": 0.037, "standard_error": 0.075, "cells": 128, "mean_from_the_stack_with_no_layer": 0.302}, "r2SCAN": {"vacuum_step_hafnia_less_silica_eV": -1.898, "slab_gap_eV": 3.308, "highest_filled_state_shares": {"O": 0.95, "Si": 0.04, "Hf": 0.0, "In": 0.01, "Al": 0.0}, "lowest_empty_state_shares": {"O": 0.54, "Si": 0.04, "Hf": 0.05, "In": 0.35, "Al": 0.02}, "threshold_shift_V": 0.947, "largest_force_left_eV_per_angstrom": 0.063, "dopants": {"Al": {"effective_coordination_number": 4.1, "oxygen_bond_angstrom": 1.796, "share_of_its_oxygens_on_Si": 0.07, "share_of_its_oxygens_on_Hf": 0.71}, "In": {"effective_coordination_number": 4.05, "oxygen_bond_angstrom": 2.091, "share_of_its_oxygens_on_Si": 0.36, "share_of_its_oxygens_on_Hf": 0.43}}, "Si_O_Si_bridges": 45, "oxygens_on_one_Si": 6, "O_O_bonds": 0}, "structure_from_the_learned_potentials": {"cell_angstrom": [10.5, 10.5, 29.0], "elements": "O O O O Si O O Si O O O Si O O Si O O Si O O O O O O O O O O Si O Si O Si O O Si O Si O O O O Si O Si O O Si O O Si Si Si O O Si O O O O O Si Si O Si Si O Si Si Si O O O O O O O O O O Hf Hf Hf Hf Hf O Hf O O Hf Hf O O O O O O O O Hf O O O Hf Hf O Hf O O Hf Hf O Hf O O Hf O O O O O O Hf O O Hf Hf Hf O O Hf Hf Hf O Hf O O O O O O O O O In O In O O O O In O O Al O O Al In O O Al O Al", "tags": "01000010101100001000110010110110011101110110101010101000111111100011011021212121222121112212122222112212122111122221211112211211211122221111122111111111111111111111", "positions_angstrom": [[1.927, 1.31, 7.831], [8.73, 8.693, 12.587], [3.949, 4.829, 6.06], [0.362, 1.265, 5.71], [1.901, 1.433, 6.198], [4.692, 8.739, 5.576], [7.49, 7.826, 10.158], [2.369, 4.428, 6.19], [1.149, 2.365, 12.114], [0.579, 6.617, 7.634], [4.653, 1.143, 14.991], [4.87, 5.976, 13.148], [9.398, 4.539, 7.411], [5.057, 4.369, 8.261], [8.849, 8.543, 6.256], [2.846, 0.21, 5.684], [10.356, 6.051, 17.615], [0.757, 1.27, 8.948], [10.086, 7.746, 5.535], [2.122, 8.178, 6.055], [9.762, 0.559, 12.182], [9.179, 6.038, 12.073], [7.41, 8.107, 5.623], [7.438, 3.297, 8.636], [5.768, 3.237, 10.583], [5.612, 6.641, 6.87], [4.964, 7.783, 9.57], [1.824, 10.327, 12.69], [5.364, 5.053, 6.83], [1.138, 5.027, 11.28], [4.552, 3.197, 11.633], [6.166, 9.104, 7.694], [8.04, 3.655, 7.159], [3.153, 3.428, 10.865], [10.011, 5.103, 9.571], [8.908, 8.249, 9.474], [9.86, 1.13, 8.143], [0.846, 0.768, 11.85], [4.715, 1.607, 12.059], [0.821, 2.798, 9.634], [2.357, 2.89, 5.637], [8.966, 9.766, 10.073], [9.468, 7.308, 13.103], [6.804, 4.389, 6.349], [1.528, 3.456, 10.958], [1.598, 4.3, 7.646], [5.074, 9.796, 12.922], [5.981, 8.136, 6.386], [7.133, 0.209, 11.789], [1.528, 5.65, 5.435], [5.496, 0.222, 11.594], [9.491, 1.085, 6.556], [6.234, 4.098, 9.339], [8.904, 10.156, 6.104], [3.611, 9.394, 7.882], [0.962, 7.053, 6.117], [2.35, 2.368, 16.52], [0.618, 7.368, 12.854], [10.173, 7.474, 10.175], [1.047, 0.355, 10.247], [6.639, 5.568, 9.807], [8.637, 10.036, 11.645], [6.136, 6.981, 10.386], [8.875, 8.168, 7.83], [4.966, 9.235, 8.773], [0.256, 5.11, 8.149], [5.636, 6.74, 11.906], [10.313, 5.973, 10.891], [3.306, 9.262, 6.282], [1.792, 6.586, 13.754], [5.13, 10.306, 10.041], [8.444, 2.309, 6.336], [2.587, 6.545, 23.503], [2.806, 0.074, 19.904], [2.583, 1.296, 23.506], [2.489, 7.931, 19.617], [6.085, 8.985, 23.561], [9.446, 2.756, 19.608], [4.332, 1.335, 21.551], [3.337, 6.604, 13.192], [9.586, 5.174, 22.031], [4.336, 2.588, 23.135], [0.836, 7.837, 23.133], [9.4, 4.187, 18.008], [7.834, 7.838, 23.133], [2.023, 5.23, 16.605], [0.678, 6.855, 19.422], [9.583, 0.254, 19.812], [7.834, 1.338, 21.55], [0.836, 2.587, 23.134], [0.79, 1.856, 19.527], [2.586, 8.986, 23.565], [0.955, 8.262, 17.653], [0.837, 4.059, 21.745], [0.831, 1.337, 21.549], [2.586, 3.737, 23.563], [9.584, 6.542, 23.503], [7.833, 6.588, 21.548], [2.721, 2.646, 19.609], [2.647, 9.445, 18.204], [6.084, 6.544, 23.503], [9.586, 3.733, 23.556], [2.482, 5.422, 19.735], [2.588, 10.424, 22.036], [9.511, 9.642, 18.086], [6.085, 1.295, 23.506], [6.085, 5.174, 22.032], [4.732, 4.35, 12.771], [9.486, 5.461, 19.866], [7.891, 6.861, 19.347], [4.404, 1.517, 19.509], [7.835, 9.311, 21.745], [6.085, 10.424, 22.035], [9.586, 8.982, 23.556], [6.086, 3.736, 23.56], [7.759, 1.614, 19.445], [4.333, 6.585, 21.546], [6.257, 9.02, 15.919], [6.185, 5.451, 19.922], [2.532, 10.281, 16.015], [7.657, 3.03, 17.903], [4.335, 4.059, 21.746], [4.335, 7.836, 23.133], [4.295, 8.295, 17.894], [6.146, 7.94, 19.512], [7.836, 2.588, 23.134], [6.131, 9.364, 18.036], [6.078, 4.216, 18.331], [4.335, 9.309, 21.746], [4.432, 5.44, 18.009], [2.775, 4.113, 18.084], [4.279, 6.873, 19.415], [9.587, 10.424, 22.033], [0.839, 9.31, 21.747], [2.586, 5.174, 22.033], [7.835, 4.06, 21.744], [6.036, 0.145, 19.862], [7.971, 8.224, 17.695], [6.021, 2.755, 19.799], [1.73, 7.469, 15.112], [0.802, 3.528, 18.311], [9.586, 1.292, 23.506], [0.834, 6.585, 21.549], [4.556, 2.884, 17.639], [1.072, 3.689, 15.294], [7.846, 1.412, 14.599], [6.422, 0.073, 14.548], [0.53, 1.717, 14.79], [5.711, 6.172, 14.514], [1.058, 0.468, 18.07], [9.86, 0.229, 16.36], [3.284, 10.354, 14.01], [7.734, 0.23, 17.965], [7.531, 5.625, 17.638], [1.123, 0.836, 16.249], [9.603, 8.08, 19.618], [1.253, 5.084, 13.923], [3.926, 1.531, 16.512], [7.189, 7.098, 15.654], [9.61, 3.353, 16.141], [8.976, 7.045, 14.624], [9.315, 1.682, 15.388], [4.413, 0.34, 17.784], [1.079, 6.773, 16.529]]}, "structure_after_r2SCAN": {"cell_angstrom": [10.5, 10.5, 29.0], "elements": "O O O O Si O O Si O O O Si O O Si O O Si O O O O O O O O O O Si O Si O Si O O Si O Si O O O O Si O Si O O Si O O Si Si Si O O Si O O O O O Si Si O Si Si O Si Si Si O O O O O O O O O O Hf Hf Hf Hf Hf O Hf O O Hf Hf O O O O O O O O Hf O O O Hf Hf O Hf O O Hf Hf O Hf O O Hf O O O O O O Hf O O Hf Hf Hf O O Hf Hf Hf O Hf O O O O O O O O O In O In O O O O In O O Al O O Al In O O Al O Al", "tags": "01000010101100001000110010110110011101110110101010101000111111100011011021212121222121112212122222112212122111122221211112211211211122221111122111111111111111111111", "positions_angstrom": [[1.927, 1.31, 7.831], [8.848, 8.686, 12.571], [3.949, 4.829, 6.06], [0.362, 1.265, 5.71], [1.901, 1.433, 6.198], [4.692, 8.739, 5.576], [7.529, 7.868, 10.199], [2.369, 4.428, 6.19], [1.216, 2.356, 12.098], [0.579, 6.617, 7.634], [4.6, 0.908, 14.808], [4.933, 5.876, 13.091], [9.398, 4.539, 7.411], [5.057, 4.369, 8.261], [8.849, 8.543, 6.256], [2.846, 0.21, 5.684], [10.293, 5.778, 17.409], [0.757, 1.27, 8.948], [10.086, 7.746, 5.535], [2.122, 8.178, 6.055], [9.767, 0.599, 12.147], [9.221, 6.012, 12.021], [7.41, 8.107, 5.623], [7.438, 3.297, 8.636], [5.838, 3.38, 10.628], [5.612, 6.641, 6.87], [4.987, 7.808, 9.607], [1.802, 10.251, 12.619], [5.364, 5.053, 6.83], [1.229, 5.031, 11.191], [4.602, 3.163, 11.617], [6.166, 9.104, 7.694], [8.04, 3.655, 7.159], [3.212, 3.377, 10.828], [10.016, 5.096, 9.57], [8.94, 8.25, 9.465], [9.86, 1.13, 8.143], [0.862, 0.763, 11.831], [4.822, 1.577, 11.991], [0.835, 2.793, 9.631], [2.357, 2.89, 5.637], [9.028, 9.767, 10.049], [9.564, 7.273, 13.031], [6.804, 4.389, 6.349], [1.588, 3.442, 10.923], [1.598, 4.3, 7.646], [5.068, 9.657, 12.739], [5.981, 8.136, 6.386], [7.163, 0.126, 11.758], [1.528, 5.65, 5.435], [5.535, 0.18, 11.515], [9.491, 1.085, 6.556], [6.264, 4.148, 9.315], [8.904, 10.156, 6.104], [3.611, 9.394, 7.882], [0.962, 7.053, 6.117], [2.297, 2.113, 16.312], [0.713, 7.258, 12.712], [10.216, 7.479, 10.152], [1.06, 0.353, 10.233], [6.727, 5.644, 9.626], [8.692, 10.022, 11.615], [6.19, 6.979, 10.341], [8.875, 8.168, 7.83], [4.966, 9.235, 8.773], [0.256, 5.11, 8.149], [5.706, 6.582, 11.832], [10.384, 5.98, 10.86], [3.306, 9.262, 6.282], [1.865, 6.444, 13.621], [5.157, 10.355, 9.962], [8.444, 2.309, 6.336], [2.535, 6.237, 23.273], [2.745, -0.217, 19.677], [2.531, 0.988, 23.276], [2.423, 7.64, 19.374], [6.032, 8.677, 23.332], [9.392, 2.46, 19.4], [4.28, 1.028, 21.322], [3.42, 6.554, 13.117], [9.533, 4.866, 21.802], [4.283, 2.281, 22.906], [0.784, 7.53, 22.903], [9.35, 3.897, 17.802], [7.782, 7.53, 22.903], [1.962, 4.982, 16.409], [0.617, 6.575, 19.207], [9.557, -0.041, 19.583], [7.782, 1.03, 21.321], [0.783, 2.28, 22.904], [0.744, 1.574, 19.312], [2.533, 8.678, 23.335], [0.855, 8.008, 17.443], [0.784, 3.751, 21.515], [0.779, 1.029, 21.32], [2.533, 3.429, 23.333], [9.531, 6.234, 23.274], [7.78, 6.28, 21.319], [2.677, 2.366, 19.39], [2.582, 9.164, 17.972], [6.031, 6.237, 23.274], [9.533, 3.426, 23.327], [2.434, 5.137, 19.517], [2.535, 10.116, 21.807], [9.481, 9.358, 17.855], [6.032, 0.988, 23.276], [6.032, 4.866, 21.803], [4.718, 4.251, 12.82], [9.447, 5.165, 19.657], [7.84, 6.555, 19.14], [4.35, 1.238, 19.292], [7.782, 9.003, 21.516], [6.033, 10.117, 21.806], [9.533, 8.674, 23.327], [6.033, 3.428, 23.33], [7.716, 1.317, 19.22], [4.28, 6.278, 21.317], [6.236, 8.866, 15.721], [6.135, 5.149, 19.704], [2.481, 10.012, 15.827], [7.618, 2.706, 17.674], [4.282, 3.751, 21.516], [4.282, 7.528, 22.904], [4.236, 8.016, 17.674], [6.102, 7.641, 19.265], [7.783, 2.281, 22.904], [6.057, 9.097, 17.822], [6.042, 3.916, 18.108], [4.283, 9.001, 21.517], [4.393, 5.151, 17.798], [2.721, 3.837, 17.859], [4.222, 6.585, 19.184], [9.534, 10.116, 21.804], [0.786, 9.002, 21.517], [2.533, 4.866, 21.803], [7.782, 3.753, 21.515], [5.973, -0.152, 19.633], [7.927, 7.903, 17.434], [5.976, 2.462, 19.575], [1.751, 7.288, 14.995], [0.754, 3.247, 18.118], [9.533, 0.984, 23.276], [0.782, 6.277, 21.319], [4.507, 2.603, 17.425], [1.061, 3.452, 15.035], [7.792, 1.3, 14.433], [6.409, -0.068, 14.387], [0.494, 1.486, 14.587], [5.791, 6.079, 14.439], [1.009, 0.208, 17.841], [9.8, -0.002, 16.139], [3.295, 10.02, 13.872], [7.697, -0.086, 17.766], [7.534, 5.295, 17.48], [1.073, 0.582, 16.028], [9.529, 7.792, 19.397], [1.338, 4.937, 13.761], [3.865, 1.275, 16.315], [7.283, 6.976, 15.518], [9.606, 3.14, 15.922], [9.122, 6.987, 14.563], [9.288, 1.481, 15.183], [4.35, 0.066, 17.57], [0.988, 6.509, 16.315]]}, "run_times": ["melt and quench of 2 cells with the learned potential PET-MAD, 64 runs (164 atoms): 1,983 to 5,738 s each on 4 vCPUs (AMD EPYC, Intel Xeon).", "r²SCAN relaxation, 128 runs (164 atoms): 97 to 1,461 s each on 16 vCPUs (AMD EPYC, Intel Xeon).", "HSE06 single point, 4 runs (164 atoms): 412 to 609 s each on 16 vCPUs (AMD EPYC)."]}